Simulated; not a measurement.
{"formula": "Hf3ZrO8", "space_group": "P1", "property": "barrier to an ion's migration", "of": {"ion": "O", "charge": -2, "mechanism": "vacancy", "path": "the easiest"}, "method": {"name": "HSE06 in a supercell, on paths from nudged elastic bands in the learned potential PET-MAD", "program": "The DFT code, with UPET 0.3.1 and ASE 3.30 for the paths", "known_error": "In our tests on 21 barriers of charged defects in insulators, nearly all of them vacancies, HSE06 missed the measured one by 0.16 eV on average and was too low in 17, where r²SCAN missed by 0.13 eV."}, "notes": ["The barrier is the least energy, above the lowest form of one isolated vacancy, at which the hops that were found join into an endless path. The energy to make the vacancy, its binding to other defects, and zero-point motion are left out.", "The supercell has 48 atoms and repeats every 8.9 Å, with the crystal's lattice held. The vacancy is made by removing O²⁻, against a uniform background charge, so no polaron goes with it. The lattice is r²SCAN's, and HSE06's own could give another barrier. The potential has no notion of charge, so its own energies may be those of another charge.", "The potential's own values come from structures that the learned potential PET-MAD relaxed and DFT didn't. The potential was trained on r²SCAN, and has no notion of charge.", "HSE06 samples the supercell's whole zone with one special k-point.", "Within one search, any second potential only recalculates the energies, with no atom moved, and its figures aren't given here.", "An element's sites are numbered in the order in which the structure lists them.", "Fixed settings of the search for hops, unless a run says otherwise: BFGS relaxes the defect's forms to 0.015 eV/Å or for 150 steps, whichever comes first. A band starts with 5 to 9 images between its ends, and has springs of 1 eV/Å² and the improved tangent. FIRE moves it to 0.3 eV/Å or for 25 steps, and then, with its top image climbing and looser limits for the others, to 0.04 eV/Å or for 80 steps. A band that passes a resting place is split there. A top image that hasn't settled is then moved on its own, by BFGS. A hop is given up if its ends relax to other places, if over 0.12 eV/Å is left on its top image, or if an atom jumps over 2.2 Å between images. In a larger cell BFGS relaxes each form and saddle to 0.01 eV/Å or for 110 steps, with a saddle kept from moving along its band. Any band still running 120 minutes into the search is stopped, and so is any relaxation at 180 minutes.", "Fixed settings of DFT's correction of a hop: it takes up to 10 quasi-Newton steps, which start from the potential's force constants and move no atom over 0.2 Å. They end once the next is predicted to change the energy by under 0.02 eV, or 0.06 after the last that is allowed, and that change is added. A saddle whose first forces reach 0.15 eV/Å (rms) is also tested by a step off it, if any step is left. HSE06 takes its own such steps after the semilocal functional's, from that one's geometry and force constants wherever it has settled the cell.", "The values leave out spin–orbit coupling.", "The remaining notes are on the crystal's structure and ground state.", "The gap in r²SCAN is typically 20 to 30% too narrow, by our tests."], "caution": "Some of these results are doubtful; see the notes after them.", "values": {"barrier_eV": 0.64, "path_crosses_the_crystal": "along b", "hops_calculated_in_DFT": [{"between": "O2 and O1", "length_Å": 2.81, "direction": "along [021]", "saddle_above_the_lowest_form_eV": 0.64}, {"between": "O2 and O1", "length_Å": 2.82, "direction": "along [0 2 −1]", "saddle_above_the_lowest_form_eV": 0.64}, {"between": "O4 and O3", "length_Å": 2.8, "direction": "along [0 2 −1]", "saddle_above_the_lowest_form_eV": 0.65}, {"between": "O1 and O5", "length_Å": 2.52, "saddle_above_the_lowest_form_eV": 0.67}, {"between": "O4 and O3", "length_Å": 2.83, "direction": "along [021]", "saddle_above_the_lowest_form_eV": 0.68}, {"between": "O3 and O7", "length_Å": 2.54, "saddle_above_the_lowest_form_eV": 0.7}, {"between": "O2 and O6", "length_Å": 2.53, "saddle_above_the_lowest_form_eV": 0.71}, {"between": "O1 and O3", "length_Å": 2.72, "direction": "in the ac plane", "saddle_above_the_lowest_form_eV": 0.73}, {"between": "O4 and O8", "length_Å": 2.54, "saddle_above_the_lowest_form_eV": 0.74}, {"between": "O2 and O4", "length_Å": 2.72, "saddle_above_the_lowest_form_eV": 0.77}, {"between": "O2 and O4", "length_Å": 2.71, "saddle_above_the_lowest_form_eV": 0.78}, {"between": "O1 and O3", "length_Å": 2.73, "direction": "in the ac plane", "saddle_above_the_lowest_form_eV": 0.79}, {"between": "O7 and O8", "length_Å": 2.53, "direction": "in the bc plane", "saddle_above_the_lowest_form_eV": 0.87}, {"between": "O4 and O8", "length_Å": 2.82, "saddle_above_the_lowest_form_eV": 0.89}, {"between": "O3 and O7", "length_Å": 2.82, "saddle_above_the_lowest_form_eV": 0.91}, {"between": "O7 and O8", "length_Å": 2.55, "direction": "in the bc plane", "saddle_above_the_lowest_form_eV": 0.91}, {"between": "O1 and O5", "length_Å": 2.84, "saddle_above_the_lowest_form_eV": 0.92}, {"between": "O2 and O6", "length_Å": 2.81, "saddle_above_the_lowest_form_eV": 0.95}, {"between": "O2 and O3", "length_Å": 2.97, "saddle_above_the_lowest_form_eV": 0.98}, {"between": "O2 and O3", "length_Å": 2.98, "saddle_above_the_lowest_form_eV": 1.01}], "energy_above_the_lowest_form_eV": {"O2": 0.0, "O1": 0.01, "O4": 0.05, "O3": 0.07, "O7": 0.19, "O5": 0.26, "O8": 0.28, "O6": 0.28}, "neighbours_of_the_moving_ion": {"at_the_limiting_saddle": "2 Hf at 2.01 Å and 7 O at 2.55 to 2.98 Å", "nearest_other_atom_there": "Hf at 2.72 Å", "nearest_Hf_there_had_they_not_moved": "1.85 to 2.00 Å", "nearest_Hf_when_it_is_on_its_lattice_site": "2 at 2.14 Å"}, "by_the_learned_potential_alone": {"barrier_without_size_correction_eV": null, "energies_along_the_limiting_hop_without_size_correction_eV": [0.0, 0.1, 0.33, 0.58, 0.78, 0.47, 0.08], "limiting_hop_bows_by_Å": 0.3}}, "structure": {"cell": {"a": 5.041, "b": 5.069, "c": 5.256, "alpha": 90.09, "beta": 90.01, "gamma": 90.15}, "sites": [["Hf", "1a", 0, 0, 0], ["Hf", "1a", 0, 0.5007, 0.4353], ["Hf", "1a", 0.5346, 0.5004, 0.9356], ["Zr", "1a", 0.5329, 0.0008, 0.4989], ["O", "1a", 0.1954, 0.1417, 0.3358], ["O", "1a", 0.2008, 0.6429, 0.1035], ["O", "1a", 0.3369, 0.1406, 0.8374], ["O", "1a", 0.3373, 0.6371, 0.6027], ["O", "1a", 0.7301, 0.2514, 0.1981], ["O", "1a", 0.7312, 0.7498, 0.2353], ["O", "1a", 0.8069, 0.2504, 0.7001], ["O", "1a", 0.8076, 0.7491, 0.7367]], "relaxed_in": "r²SCAN", "starting_structure": "an ordered model of a disordered alloy, made by putting other elements into a structure from the Materials Project or the Crystallography Open Database and relaxing it with the learned potential PET-OMat"}, "ground_state": {"method": "r²SCAN", "program": "dft", "energy_above_hull_meV_per_atom": 20, "magnetic_order": "none"}, "notes_on_the_results": {"notes": ["As the potential relaxes it in this supercell, without DFT, the vacancy is lowest at O2. It is 0.08 eV higher at O1, 0.11 eV higher at O3, 0.12 eV higher at O4 and 0.26 eV higher at O7.", "The barrier isn't corrected for the strain between the defect and its periodic copies, which is often worth 0.1 eV. The potential's correction, from a cell of 288 atoms (14.6 Å), wasn't applied, since the potential is too far from HSE06 here. By a sum over point charges, the charge's interaction with its copies makes the barrier too high by about 0.7 eV divided by the static permittivity, which wasn't calculated.", "For comparison, r²SCAN by the DFT code puts the limiting saddle 0.65 eV above the same form of the vacancy, in the same supercell, where HSE06 has 0.64.", "On the vacancy and the saddle as r²SCAN had relaxed them, HSE06 found forces of 0.11 and 0.11 eV/Å (rms), so small that the gain from relaxing was only estimated.", "HSE06's barrier was sought only for the easiest path. In the semilocal functional, the easiest path takes 0.65 eV, and joining hops into one network in all three directions takes 0.91 eV, by a calculation that rests partly on structures which only the potential relaxed.", "The potential's own barrier has no value, since the vacancy's forms shift against each other by 0.22 eV between supercells of 48 and 288 atoms. Taken as they stand, its energies give 0.78 eV in this supercell.", "The search follows a limited number of forms and hops, and can miss a lower path. Of 62 candidate hops, 30 were followed to a saddle."]}, "run_times": {"this_property": ["HSE06 single point, 38 runs: from 10 s (12 atoms, 3×3×3 k-mesh) to 28 s (47 atoms, 1 k-point, charged cell) on 16 vCPUs (AMD EPYC), summing to 14 min.", "r²SCAN single point, 65 runs: from 9 s (12 atoms, 3×3×3 k-mesh) to 18 s (47 atoms, 1 k-point, charged cell) on 4 vCPUs, summing to 14 min.", "The learned potential PET-MAD, relaxations and nudged elastic bands for a vacancy's hops (47 atoms, at least 30 paths, minima and saddles relaxed again with 287 atoms): 53 min on 16 vCPUs (AMD EPYC).", "The learned potential PET-MAD, finite-difference Hessian to precondition DFT's steps, 28 runs (47 atoms): 34 to 69 s each on 4 vCPUs (AMD EPYC), summing to 21 min.", "Together these used 20 vCPU-hours."]}}